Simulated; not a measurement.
{"formula": "BaBi4O6Cl2", "space_group": "I4/mmm", "property": "plasma frequency and Fermi velocity", "method": {"name": "r²SCAN+rVV10", "program": "The DFT code and BoltzTraP2 26.3.1", "known_error": "In our tests on 28 metals, its plasma frequencies missed the measured ones by 13% in the median and were mostly too high, most of all in the magnets Fe and FeSn, at 1.7 and 2.6 times the measured."}, "notes": ["BoltzTraP2 interpolated the bands from 218 irreducible k-points. The sums over the Fermi surface are at 300 K, without spin–orbit coupling. The plasma frequency is Drude's, unscreened. All electrons are taken to have one mean free path λ, which isn't calculated. Correlations that make electrons heavier are left out."], "caution": "Some of these results are doubtful; see the notes after them.", "values": {"plasma_frequency_eV": 0.81, "rms_fermi_velocity_1e5_m_per_s": 2.35, "resistivity_times_mean_free_path_1e-16_ohm_m2": 233, "lowest_plasma_frequency_eV": 0.17, "highest_plasma_frequency_eV": 0.99, "resistivity_times_mean_free_path_along_best_axis_1e-16_ohm_m2": 157, "resistivity_times_mean_free_path_along_worst_axis_1e-16_ohm_m2": null}, "structure": {"cell": {"a": 3.935, "c": 31.367}, "sites": [["Ba", "2a", 0, 0, 0], ["Bi", "4e", 0, 0, 0.2892], ["Bi", "4e", 0, 0, 0.4113], ["O", "4d", 0, 0.5, 0.25], ["O", "8g", 0, 0.5, 0.0588], ["Cl", "4e", 0, 0, 0.1674]], "relaxed_in": "r²SCAN+rVV10", "starting_structure": "a calculated one from the Materials Project"}, "ground_state": {"method": "r²SCAN+rVV10", "program": "dft", "energy_above_hull_meV_per_atom": 132, "magnetic_order": "none"}, "notes_on_the_results": {"notes": ["The plasma frequency is 0.99 eV in the ab plane and 0.17 along c, with a root mean square of 0.81. On their own k-mesh, these sums have 0.085 states per eV and atom at the Fermi level.", "The resistivity times λ is 157 × 10⁻¹⁶ Ω m² in the ab plane and 6700 along c, with a harmonic mean of 233. A product of over 999 isn't given as a value, since it is only rough, and the k-mesh's noise can make it far too low.", "A plasma frequency under 0.2 eV may be mostly the k-mesh's noise.", "In this method it has few carriers, whose number rests on a slight overlap of the bands, so these figures are only rough.", "The remaining notes are on the crystal's structure and ground state.", "The ground state's bands, in r²SCAN+rVV10, touch or overlap only slightly, and that functional can close a real gap.", "Spin–orbit coupling takes the ground state's density of states at the Fermi level from 0.08 to 0.10 per eV per atom."]}, "run_times": {"this_property": ["r²SCAN+rVV10 single point with band energies, 5 runs (13 atoms, 200 k-points): from 9 s (bands at 40 k-points) to 20 s (bands at 320 k-points) on 16 vCPUs (AMD EPYC), summing to 73 s.", "BoltzTraP2, band interpolation and Boltzmann transport, 3 runs (13 atoms, 4 bands): from 3 s (40 irreducible k-points) to 3 s (218 irreducible k-points) on 4 vCPUs (Intel Xeon), summing to 9 s.", "Together these used 20 vCPU-minutes."]}}